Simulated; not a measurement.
{"formula": "VRh2Ir", "space_group": "Ama2", "property": "relaxed structure and formation energy", "method": {"name": "r²SCAN", "program": "dft", "known_error": "On alloys and other crystals with few anions or none in our tests, it missed measured formation enthalpies by 0.05 eV per atom and volumes by 1.5% on average. Its competing phases and elements may have used any of our builds. Put on one zero, their energies agreed within 0.13 meV per atom in nine of ten, but about one magnetic run in fifty ended in another state."}, "notes": ["A learned potential took the relaxation's first steps, and DFT finished it. No distortion of lower symmetry was looked for, except any that an order of spins or orbitals brings, so the crystal may be unstable against one.", "The values with spin–orbit coupling rest on a further run, with no atom moved. All the others leave it out.", "The hull is built from a list of measured and predicted phases of these elements, in the same method. Most of those were relaxed by a learned potential and then loosely by DFT, which in a few left the potential's cell as it was.", "In our tests the cohesive energies of 22 transition metals missed by 0.4 eV per atom on average, and a compound carries its elements' errors in proportion.", "The states at the Fermi level are averaged over about 0.1 eV.", "A label such as Rh1 counts that element's sites, in the structure's order.", "The formation energy is relative to bcc V, fcc Rh and fcc Ir.", "Our list of phases has no other structure of this formula, so none was compared."], "structure": {"cell": {"a": 4.297, "b": 9.327, "c": 5.402}, "sites": [["V", "4b", 0.25, 0.1658, 0], ["Rh", "4b", 0.25, 0.1674, 0.5012], ["Rh", "4b", 0.25, 0.4164, 0.2509], ["Ir", "4b", 0.25, 0.4159, 0.7492]], "relaxed_in": "r²SCAN", "before_relaxation": {"source": "a calculated one from the Open Quantum Materials Database", "space_group": "Ama2", "cell": {"a": 4.322, "b": 9.386, "c": 5.432}, "sites": [["V", "4b", 0.25, 0.1665, 0], ["Rh", "4b", 0.25, 0.1677, 0.5004], ["Rh", "4b", 0.25, 0.4162, 0.2514], ["Ir", "4b", 0.25, 0.416, 0.7484]]}}, "values": {"formation_energy_eV_per_atom": -0.476, "energy_above_hull_meV_per_atom": 0, "cohesive_energy_eV_per_atom": 6.15, "band_gap_eV": 0.0, "states_at_fermi_level_per_eV_per_atom": 0.49, "unenhanced_sommerfeld_coefficient_mJ_per_K2_per_mol_of_atoms": 1.15, "density_g_per_cm3": 13.77, "volume_Å3_per_atom": 13.53, "magnetic_order": "none", "formation_energy_with_spin_orbit_eV_per_atom": -0.476, "band_gap_with_spin_orbit_eV": 0.0, "states_at_fermi_level_with_spin_orbit_per_eV_per_atom": 0.49, "dimensions_of_bonding": 3, "is_polar": true, "nearest_neighbours_Å": {"V–Ir": 2.65, "V–Rh": 2.65}, "neighbours": {"V": "4 Ir (2 at 2.65, 1 at 2.69 and 1 at 2.70 Å) and 8 Rh at 2.65 to 2.71 Å [anticuboctahedron]", "Rh1": "4 V (2 at 2.65, 1 at 2.69 and 1 at 2.71 Å), 4 Rh (2 at 2.65, 1 at 2.69 and 1 at 2.70 Å) and 4 Ir (2 at 2.66, 1 at 2.68 and 1 at 2.71 Å) [anticuboctahedron]", "Rh2": "4 V (2 at 2.65, 1 at 2.69 and 1 at 2.70 Å), 6 Rh (4 at 2.65, 1 at 2.69 and 1 at 2.70 Å) and 2 Ir at 2.69 and 2.71 Å [anticuboctahedron]", "Ir": "4 V (2 at 2.65, 1 at 2.69 and 1 at 2.70 Å), 6 Rh at 2.66 to 2.71 Å and 2 Ir at 2.66 Å [anticuboctahedron]"}, "shortest_distances_of_other_pairs_Å": {"V–V": 3.77}, "lowest_mixture_of_other_formulas": [{"formula": "VRh3", "space_group": "P6_3/mmc", "share_of_atoms": 0.667, "formation_energy_eV_per_atom": -0.424, "structure_is_from": "the Materials Project"}, {"formula": "VIr3", "space_group": "P6_3/mmc", "share_of_atoms": 0.333, "formation_energy_eV_per_atom": -0.554, "structure_is_from": "the Materials Project"}], "energy_above_that_mixture_meV_per_atom": -9}, "notes_on_the_results": {"notes": ["The VRh₃ in the mixture lies 9 meV per atom below a measured form, which is in space group Pm-3m (COD 1523066).", "The VIr₃ in the mixture lies 19 meV per atom below a measured form, which is in space group Pm-3m (COD 1538096).", "No lower state came from starting with parallel spins."]}, "run_times": {"relaxation_and_ground_state": ["The learned potential PET-OMat, first guess at the structure, which DFT may not use (8 atoms): 9 s on 4 vCPUs (Intel Xeon).", "r²SCAN single point, 5 runs (8 atoms): from 12 s (300 k-points, light settings) to 29 s (864 k-points) on 4 vCPUs (AMD EPYC), summing to 98 s.", "r²SCAN relaxation, 2 runs (8 atoms): 12 s (360 k-points, 5 steps) and 13 s (864 k-points, 3 steps) on 16 vCPUs (AMD EPYC).", "r²SCAN single point with band energies (8 atoms, 420 k-points, bands at 317 k-points): 15 s on 16 vCPUs (AMD EPYC).", "r²SCAN single point with density of states (8 atoms, 216 k-points, 1,728-point k-mesh for the density of states): 10 s on 16 vCPUs (AMD EPYC).", "r²SCAN+SOC single point with density of states (8 atoms, 216 k-points, 1,728-point k-mesh for the density of states): 38 s on 16 vCPUs (AMD EPYC).", "Together these used 31 vCPU-minutes."]}}